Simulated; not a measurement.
{"formula": "Hf4RhZn3", "space_group": "P4/mmm", "property": "Bader charges", "method": {"name": "r²SCAN, with Bader's analysis of the density", "program": "our DFT code", "known_error": "In our tests on over 100 crystals, our DFT code's and VASP's mean charges of an element differed by 0.01 e in the median, and by about 0.3 e at most, in perchlorates, where our DFT code's match a calculation with all the electrons."}, "notes": ["Sites are numbered by element in the order of the structure's list, and are given only where an element's atoms differ by 0.05 e or more.", "A Bader charge is not an oxidation state: in a salt it's usually smaller, and in an alloy it also counts how the atoms share the space.", "Our own script averages the atoms' charges, and gives any maximum of the density on a bond between two like atoms of a non-metal or metalloid to those atoms.", "Electrons between the atoms, as in an electride, count as an atom's unless the density has a maximum there.", "The values leave out spin–orbit coupling."], "structure": {"cell": {"a": 3.297, "c": 12.907}, "sites": [["Hf", "2g", 0, 0, 0.1218], ["Hf", "2g", 0, 0, 0.3742], ["Rh", "1c", 0.5, 0.5, 0], ["Zn", "1d", 0.5, 0.5, 0.5], ["Zn", "2h", 0.5, 0.5, 0.2488]], "relaxed_in": "r²SCAN", "starting_structure": "a calculated one from the Alexandria database"}, "values": {"mean_charges_e": {"Hf": 1.23, "Rh": -1.75, "Zn": -1.06}, "charges_of_unlike_sites_e": {"Hf1": 1.39, "Hf2": 1.07}, "mean_basin_volumes_Å3": {"Hf": 15.7, "Rh": 21.9, "Zn": 18.6}}, "ground_state": {"method": "r²SCAN", "program": "our DFT code", "energy_above_hull_meV_per_atom": 28, "magnetic_order": "none"}, "run_times": {"this_property": ["Our DFT code, r²SCAN single point with Bader charges (8 atoms, 676 k-points): 40 s on 4 vCPUs (AMD EPYC)."]}}